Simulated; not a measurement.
{"formula": "BiI3", "space_group": "R-3", "property": "point defect", "of": {"defect": "La on Bi's site"}, "method": {"name": "HSE06 supercell at one k-point, with the atoms held where r²SCAN+rVV10 left them after a search in PBEsol, and corrected for its size", "program": "VASP 6.6.1, with our DFT code for the band gap and the permittivities, and pydefect 0.10.1 for the correction"}, "notes": ["Charges from +2 to −2 were calculated, in a supercell of 48 atoms whose images lie 13.5 Å apart. There, at one mean-value k-point, away from Γ, VASP relaxed 16 defect structures with PBEsol, and then, with r²SCAN+rVV10, the best at each charge that the defect held. A relaxation stops, often at its first step in the second functional, once it is predicted to gain under 4 meV more in the first or 8 meV in the second, and that gain is counted. One that runs out of steps may have up to 50 meV left. The size correction (after Kumagai and Oba) uses a static permittivity of 6.1 to 16.1 by axis.", "An electron that might trap itself beside it wasn't sought. This La has its usual valence at a charge of 0, so at −2 the last electrons may be trapped on the host's atoms beside it. Only the nearest neighbours are listed, so longer bonds may be left out.", "The remaining notes are on the crystal's structure and ground state.", "Without spin–orbit coupling, the gap in r²SCAN+rVV10 of a compound of Pb, Bi or Po can be far wider than the real one, as it is in PbTe and Bi₂Te₃.", "With spin–orbit coupling a gap in r²SCAN+rVV10 is usually too narrow, so it needn't be nearer the real one than the gap without."], "caution": "Some of these results are doubtful; see the notes after them.", "structure": {"cell": {"a": 7.55, "c": 20.871}, "sites": [["Bi", "6c", 0, 0, 0.1666], ["I", "18f", 0.0033, 0.3353, 0.9198]], "relaxed_in": "r²SCAN+rVV10", "starting_structure": "a measured one from the Crystallography Open Database"}, "values": {"host_band_gap_eV": 3.08, "stable_charges": [0, -2], "further_charges_may_be_stable": true, "transition_levels": [{"charges": "0/-2", "above_valence_band_eV": 2.84, "below_conduction_band_eV": 0.24}]}, "ground_state": {"method": "r²SCAN+rVV10", "program": "our DFT code", "energy_above_hull_meV_per_atom": 0, "magnetic_order": "none"}, "notes_on_the_results": {"notes": ["VASP then ran HSE06 on four of the defect's structures and on the perfect cell, with the atoms held. Those are the states that were stable in r²SCAN or might become so, with any other spin that lay lowest in PBEsol but that neither of the two could hold, and the hybrid hasn't tested any other charge. The valence-band top is the perfect cell's highest level, moved by r²SCAN's step from its k-point to the true top, and the gap of 3.1 eV is HSE06's by our DFT code. These values leave out spin–orbit coupling, which narrows the ground state's gap by 1.22 eV.", "The study in r²SCAN has these doubts. A hole traps itself beside it by 0.24 eV, and in the perfect crystal by 0.25 eV, so the defect hardly binds it, and the energy and levels at a charge of +1 aren't counted. The hybrid ran only on its structures, so a level beside a charge of +1 isn't settled here either.", "As the Fermi level rises through the gap, the defect's charge goes from 0 to −2. (0/−2) lies 2.84 eV above the valence-band top and 0.24 eV below the conduction-band bottom. It takes more than one electron at once, but there the charge −1 lies 0.09 eV higher, so near that a negative U isn't shown. No positive state was found to be stable in the gap (though the crossing (+1/0) lies only 0.08 eV inside the valence band).", "Counting from the valence-band top, the study from r²SCAN+rVV10's energies, in the same gap, has (+1/0) at 0.24 eV; (0/−2) at 2.83 eV. That study's energy at a charge of +1 isn't plain r²SCAN's, whose self-interaction tends to spread a carrier. The trapped hole's energy is taken from its orbital, as calculated in the same structure without that carrier. Not all of that study's levels are settled.", "At a charge of 0, it has 6 I at 3.15 Å, where Bi had 6 I at 3.09 Å. At a charge of −2, it has 6 I at 3.07 to 3.40 Å and 1 Bi at 3.43 Å, where Bi had 6 I at 3.09 Å, and lies 0.6 Å off the site, and one I atom has moved 0.8 Å away from the defect's site.", "Where La has a partly filled d or f shell, its levels are less sure, since its structures and spins come from semilocal functionals, and a hybrid too can misplace such a shell. That near the conduction-band bottom, and at so high a charge, (0/−2) may not lie in the gap at all, given the error of the correction for the cell's size.", "In the study in r²SCAN, the last electron at a charge of −2 is bound hardly more deeply, if at all, than one that traps itself in the perfect crystal, which gains 0.33 eV with its self-interaction avoided. So it may belong or pass to the host, and that charge may not be stable. In such a compound of Bi, HSE06's gap may be too wide as well as too narrow, and the levels' depths err with it."], "on_the_method": {"known_error": "This sort of defect wasn't checked systematically, but donors' levels deeper than 0.1 eV were 0.3 eV from measured ones on average, and anion vacancies' 0.5 eV."}}, "run_times": {"this_property": ["Our DFT code, r²SCAN single point, 2 runs (8 atoms): 5 s (3×3×3 k-mesh) and 10 s (5×5×5 k-mesh) on 4 vCPUs (AMD EPYC).", "Our DFT code, r²SCAN single point with band energies, 3 runs (8 atoms, 3×3×3 k-mesh): from 9 s (bands at 25 k-points) to 12 s (bands at 52 k-points) on 4 vCPUs (AMD EPYC), summing to 32 s.", "Our DFT code, HSE06 single point with band energies (8 atoms, 3×3×3 k-mesh, bands at 4 k-points): 55 s on 16 vCPUs (AMD EPYC).", "Our DFT code, r²SCAN single point with band energies (8 atoms, 4×4×4 k-mesh, bands at 4 k-points): 13 s on 4 vCPUs (AMD EPYC).", "Our DFT code, r²SCAN DFPT Γ-point phonons, permittivity and Born charges with their ground state (8 atoms, 4×4×4 k-mesh, further k-points of its own for the field's response): 80 s on 4 vCPUs (AMD EPYC 9R45).", "pydefect, finite-size charge corrections, 23 runs: 2 to 5 s each on 4 vCPUs, summing to 57 s.", "Its runs, timed or not, include those on the perfect crystal, and the semilocal search for the defect's structures."]}}